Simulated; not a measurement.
{"material": "amorphous P₂Zr₂O₉ on GaAs", "family": "amorphous insulators on silicon, germanium and other cubic channels", "design": {"channel": "GaAs", "host": "Zr", "guest": "P", "share": 0.5, "nitrogen": 0}, "what": "one periodic stack of amorphous P₂Zr₂O₉ and GaAs(001), with two interfaces", "formula": "Ga48Zr20As40O102P20", "method": "A stack is periodic, with two abrupt interfaces on GaAs(001), and has no native oxide, interlayer, hydrogen or fixed charge. Both of the channel's faces end in Ga. The insulator has just enough extra anions to take the electrons of the faces' cut bonds. The insulator was melted and quenched between the faces by the learned potential PET-MAD, with every mass set to 25 u, under restraints that keep the channel whole, its back bonds free of anions, the anions apart and the film unpolarised. Then r²SCAN relaxed it for up to about eight steps at one k-point, with the channel's inner planes held, and lined up the two sides by the potentials at their atoms. The insulator's edges are medians over 6 cells of the glass alone, which PET-MAD quenched and r²SCAN relaxed. They are from PBE0 with 1/ε∞ of exact exchange, in one snapshot of PET-MAD's zero-point and 300 K vibrations. The channel's edges are HSE06's at r²SCAN's lattice, with the valence edge raised as spin–orbit coupling raises r²SCAN's. The code is our DFT code, but for the channel's lattice and spin–orbit shift and the glass's ε∞, which are VASP's.", "check_against_measurements": {"summary": "This method failed its check, against internal photoemission from one group on 12 channels and photoemission from seven groups on silicon. Between channels, a change in the insulator's conduction edge over the channel's valence edge was 0.68 eV off (root mean square), where 0.5 was allowed and predicting no change gives 0.70. A change of insulator was 0.69 eV off for electrons, against 0.64, and 0.87 for holes, against 0.92. Without silica, both were about twice as far off as predicting no change. Against internal photoemission, the conduction edges of insulators other than silica lay 0.5 eV too low on silicon, on average, and 0.5 eV too high on germanium. Barriers for holes were 0.7 eV too high on average, and Al₂O₃'s and HfO₂'s on silicon 0.9 to 2.3 eV too high. Nine of the alloy channels weren't compared, SiGe among them. The channel's gap, which the barrier for electrons subtracts, is unchecked, as are the density, the permittivity and the bonds.", "properties": {}}, "caveats": ["The potential feels no long-range field, and it sets where the ions near the interface end up, and so the interface's dipole. Melting eight pairs again in r²SCAN moved their mean barriers by up to 0.7 eV, and the standard errors leave that out.", "A stack has a gap if r²SCAN gives it over 0.3 eV at its one k-point. The others are averaged in, and the mean is unsound if they are the majority.", "By our own rule, a cell is partly crystallised if its cations' strongest Bragg peak is over half a perfect crystal's. Glassy ones have 0.15 to 0.4 of it, and some lie between.", "The hybrid's gaps of these glasses can miss those of real films by about 2 eV either way. Silica's is 9.9 eV against a measured 8.9 (Afanas'ev and Stesmans, 2000)."], "this_stack": {"electron_barrier_ev": 2.924, "hole_barrier_ev": 3.457, "r2scan_gap_at_one_k_point_ev": 1.789}, "mean_of_all_stacks": {"electron_barrier_ev": 2.627, "hole_barrier_ev": 3.757, "percent_with_a_gap": 70.0}, "partly_crystallised": false, "strongest_bragg_peak_of_the_cations": 0.197, "mean_atom_of_the_channel_faces": {"bonds_to_insulator_anions": 2.125, "bonds_to_insulator_cations": 0.062, "bonds_along_the_face": 0.0, "share_with_under_four_bonds": 0.0}, "largest_force_left_ev_angstrom": 0.229, "quench_ps": 13.8, "structure_from_learned_potential": {"lattice_angstrom": [[11.336, 0.0, 0.0], [0.0, 11.336, 0.0], [0.0, 0.0, 33.211]], "sites_fractional": [["Ga", 0.9739, 0.0112, 0.4234], ["Ga", 0.2766, 0.2581, 0.4261], ["Ga", 0.0038, 0.5197, 0.4272], ["Ga", 0.2974, 0.8132, 0.4348], ["Ga", 0.5023, 0.9973, 0.4107], ["Ga", 0.6843, 0.223, 0.4242], ["Ga", 0.4786, 0.517, 0.439], ["Ga", 0.7866, 0.7831, 0.4282], ["As", 0.125, 0.3737, 0.3882], ["As", 0.3705, 0.1281, 0.3755], ["As", 0.1265, 0.8859, 0.3903], ["As", 0.3803, 0.6478, 0.3885], ["As", 0.5983, 0.3841, 0.3868], ["As", 0.8551, 0.1388, 0.3828], ["As", 0.6373, 0.8652, 0.3813], ["As", 0.8772, 0.6339, 0.3839], ["Ga", 0.0002, 0.2517, 0.3424], ["Ga", 0.2428, 0.997, 0.3403], ["Ga", 0.0076, 0.756, 0.3425], ["Ga", 0.2528, 0.5066, 0.3452], ["Ga", 0.5014, 0.2555, 0.339], ["Ga", 0.7525, 0.002, 0.3397], ["Ga", 0.5024, 0.7471, 0.3404], ["Ga", 0.7429, 0.4969, 0.3439], ["As", 0.125, 0.125, 0.2987], ["As", 0.375, 0.375, 0.2987], ["As", 0.125, 0.625, 0.2987], ["As", 0.375, 0.875, 0.2987], ["As", 0.625, 0.125, 0.2987], ["As", 0.875, 0.375, 0.2987], ["As", 0.625, 0.625, 0.2987], ["As", 0.875, 0.875, 0.2987], ["Ga", 0.0, 0.0, 0.256], ["Ga", 0.25, 0.25, 0.256], ["Ga", 0.0, 0.5, 0.256], ["Ga", 0.25, 0.75, 0.256], ["Ga", 0.5, 0.0, 0.256], ["Ga", 0.75, 0.25, 0.256], ["Ga", 0.5, 0.5, 0.256], ["Ga", 0.75, 0.75, 0.256], ["As", 0.125, 0.375, 0.2133], ["As", 0.375, 0.125, 0.2133], ["As", 0.125, 0.875, 0.2133], ["As", 0.375, 0.625, 0.2133], ["As", 0.625, 0.375, 0.2133], ["As", 0.875, 0.125, 0.2133], ["As", 0.625, 0.875, 0.2133], ["As", 0.875, 0.625, 0.2133], ["Ga", 0.0, 0.25, 0.1707], ["Ga", 0.25, 0.0, 0.1707], ["Ga", 0.0, 0.75, 0.1707], ["Ga", 0.25, 0.5, 0.1707], ["Ga", 0.5, 0.25, 0.1707], ["Ga", 0.75, 0.0, 0.1707], ["Ga", 0.5, 0.75, 0.1707], ["Ga", 0.75, 0.5, 0.1707], ["As", 0.125, 0.125, 0.128], ["As", 0.375, 0.375, 0.128], ["As", 0.125, 0.625, 0.128], ["As", 0.375, 0.875, 0.128], ["As", 0.625, 0.125, 0.128], ["As", 0.875, 0.375, 0.128], ["As", 0.625, 0.625, 0.128], ["As", 0.875, 0.875, 0.128], ["Ga", 0.0046, 0.0004, 0.0841], ["Ga", 0.258, 0.2447, 0.0835], ["Ga", 0.9978, 0.5008, 0.0878], ["Ga", 0.2487, 0.7519, 0.0841], ["Ga", 0.4909, 0.0092, 0.0857], ["Ga", 0.7576, 0.2448, 0.0845], ["Ga", 0.5082, 0.4955, 0.0859], ["Ga", 0.7438, 0.7508, 0.0862], ["As", 0.1264, 0.3829, 0.0458], ["As", 0.366, 0.1124, 0.0375], ["As", 0.1251, 0.8783, 0.0383], ["As", 0.3876, 0.6272, 0.045], ["As", 0.6385, 0.3739, 0.0423], ["As", 0.8843, 0.1206, 0.0387], ["As", 0.6275, 0.8905, 0.0456], ["As", 0.8605, 0.6104, 0.047], ["Ga", 0.0065, 0.2641, 0.0016], ["Ga", 0.2429, 0.9323, 0.9742], ["Ga", 0.9605, 0.7602, 0.0111], ["Ga", 0.2563, 0.5054, 0.0051], ["Ga", 0.5296, 0.2209, 0.0088], ["Ga", 0.7398, 0.0107, 0.9967], ["Ga", 0.4927, 0.7805, 0.0055], ["Ga", 0.7898, 0.4618, 0.9966], ["P", 0.7918, 0.5412, 0.9045], ["O", 0.2286, 0.9041, 0.5685], ["O", 0.497, 0.1668, 0.7991], ["O", 0.7247, 0.9714, 0.9422], ["O", 0.6683, 0.7636, 0.6146], ["O", 0.3587, 0.2638, 0.6759], ["O", 0.2666, 0.9703, 0.6521], ["O", 0.216, 0.7314, 0.6253], ["O", 0.7077, 0.7557, 0.765], ["O", 0.6107, 0.5381, 0.4692], ["O", 0.5326, 0.0168, 0.5225], ["P", 0.3007, 0.1942, 0.7129], ["P", 0.1705, 0.5378, 0.884], ["O", 0.8992, 0.469, 0.8934], ["O", 0.8805, 0.8692, 0.7382], ["O", 0.4067, 0.2786, 0.4583], ["O", 0.4188, 0.7901, 0.6669], ["O", 0.5708, 0.7309, 0.9577], ["Zr", 0.9086, 0.4861, 0.6035], ["O", 0.1565, 0.5478, 0.5124], ["Zr", 0.3261, 0.9704, 0.8764], ["O", 0.0425, 0.7277, 0.6739], ["O", 0.2568, 0.0438, 0.9319], ["O", 0.7006, 0.0448, 0.8631], ["O", 0.7004, 0.4958, 0.8712], ["O", 0.0738, 0.9663, 0.6924], ["O", 0.6801, 0.7117, 0.6878], ["Zr", 0.2176, 0.2241, 0.9088], ["O", 0.3953, 0.9411, 0.4501], ["O", 0.2342, 0.128, 0.4679], ["P", 0.6141, 0.7558, 0.57], ["O", 0.0158, 0.1088, 0.4659], ["O", 0.4131, 0.6628, 0.7267], ["O", 0.1365, 0.4276, 0.9078], ["Zr", 0.6614, 0.1428, 0.9148], ["O", 0.8384, 0.8174, 0.9818], ["O", 0.686, 0.314, 0.5406], ["O", 0.5458, 0.9229, 0.8228], ["O", 0.7605, 0.1127, 0.5135], ["O", 0.3021, 0.3704, 0.9757], ["O", 0.9064, 0.3679, 0.974], ["P", 0.1536, 0.032, 0.664], ["O", 0.3623, 0.343, 0.9057], ["O", 0.5856, 0.2464, 0.663], ["O", 0.1382, 0.8237, 0.9453], ["Zr", 0.7501, 0.5763, 0.5007], ["P", 0.5832, 0.5478, 0.8525], ["O", 0.6792, 0.9698, 0.7553], ["P", 0.7727, 0.2483, 0.5122], ["O", 0.3225, 0.9712, 0.8075], ["O", 0.7665, 0.7439, 0.4826], ["O", 0.0411, 0.607, 0.612], ["Zr", 0.9604, 0.3068, 0.9123], ["O", 0.1573, 0.9574, 0.8523], ["P", 0.2272, 0.5964, 0.477], ["O", 0.0256, 0.6485, 0.9743], ["O", 0.1249, 0.8826, 0.781], ["Zr", 0.0576, 0.8129, 0.7272], ["O", 0.1151, 0.2958, 0.4903], ["O", 0.9347, 0.9317, 0.5375], ["Zr", 0.1575, 0.2727, 0.8019], ["O", 0.3727, 0.8319, 0.9719], ["P", 0.607, 0.9489, 0.8627], ["O", 0.7372, 0.5178, 0.9459], ["Zr", 0.018, 0.4234, 0.5222], ["O", 0.4516, 0.5103, 0.9495], ["O", 0.6026, 0.5654, 0.6435], ["Zr", 0.345, 0.8519, 0.6108], ["O", 0.083, 0.2394, 0.8695], ["O", 0.0489, 0.6506, 0.755], ["O", 0.5266, 0.622, 0.8836], ["O", 0.0246, 0.8293, 0.6075], ["O", 0.0366, 0.3931, 0.5789], ["P", 0.4967, 0.079, 0.5622], ["O", 0.6415, 0.1368, 0.9805], ["Zr", 0.4064, 0.6837, 0.9252], ["P", 0.41, 0.3845, 0.9468], ["O", 0.8192, 0.8948, 0.8113], ["O", 0.0882, 0.0749, 0.6264], ["O", 0.5734, 0.2533, 0.8824], ["Zr", 0.5529, 0.5866, 0.7046], ["O", 0.412, 0.1733, 0.5431], ["O", 0.0769, 0.2244, 0.9517], ["Zr", 0.6337, 0.3048, 0.6015], ["O", 0.3224, 0.1532, 0.8661], ["O", 0.5195, 0.4499, 0.8323], ["O", 0.5098, 0.0028, 0.8917], ["O", 0.4825, 0.7687, 0.5755], ["P", 0.1166, 0.1603, 0.491], ["O", 0.4391, 0.0014, 0.5933], ["P", 0.4788, 0.3265, 0.6648], ["O", 0.8981, 0.2815, 0.5226], ["Zr", 0.7243, 0.7959, 0.9357], ["O", 0.1435, 0.5999, 0.4398], ["O", 0.2882, 0.3503, 0.8249], ["O", 0.1416, 0.0972, 0.7931], ["O", 0.3512, 0.8039, 0.8892], ["O", 0.8196, 0.6188, 0.6367], ["O", 0.6018, 0.1375, 0.5838], ["O", 0.5789, 0.1076, 0.4449], ["P", 0.7111, 0.6332, 0.7831], ["O", 0.6244, 0.6407, 0.82], ["P", 0.7812, 0.8873, 0.7692], ["O", 0.6503, 0.6394, 0.5506], ["O", 0.3364, 0.5168, 0.4698], ["O", 0.6584, 0.547, 0.753], ["O", 0.1189, 0.5444, 0.8418], ["P", 0.1834, 0.9743, 0.807], ["O", 0.8275, 0.5896, 0.7994], ["O", 0.5042, 0.2959, 0.9591], ["O", 0.9139, 0.505, 0.4734], ["O", 0.8661, 0.5228, 0.5474], ["O", 0.0309, 0.3815, 0.784], ["O", 0.1895, 0.146, 0.6898], ["P", 0.1241, 0.6917, 0.9475], ["O", 0.6786, 0.8579, 0.5499], ["O", 0.2415, 0.7972, 0.7158], ["O", 0.4886, 0.4227, 0.6971], ["Zr", 0.5019, 0.011, 0.7708], ["O", 0.7821, 0.3668, 0.6189], ["O", 0.0976, 0.6461, 0.9041], ["O", 0.8207, 0.214, 0.9114], ["P", 0.3726, 0.7877, 0.7106], ["P", 0.0813, 0.724, 0.6297], ["O", 0.3871, 0.1038, 0.7271], ["O", 0.4693, 0.3735, 0.6215], ["O", 0.4418, 0.8749, 0.7366], ["Zr", 0.7929, 0.9346, 0.5099], ["Zr", 0.424, 0.1184, 0.4831], ["O", 0.2675, 0.7269, 0.4818], ["Zr", 0.4473, 0.2741, 0.8418], ["O", 0.1174, 0.1102, 0.533], ["O", 0.6509, 0.8333, 0.8806], ["Zr", 0.0033, 0.5469, 0.7955], ["O", 0.2394, 0.6281, 0.9618], ["O", 0.8153, 0.6716, 0.9001], ["O", 0.8578, 0.9211, 0.4496], ["Zr", 0.0771, 0.9727, 0.5743], ["P", 0.698, 0.6627, 0.6454], ["O", 0.2521, 0.2755, 0.7446], ["O", 0.7434, 0.2929, 0.4696], ["O", 0.2981, 0.57, 0.8865]]}, "structure_after_r2scan": {"lattice_angstrom": [[11.336, 0.0, 0.0], [0.0, 11.336, 0.0], [0.0, 0.0, 33.211]], "sites_fractional": [["Ga", 0.97, 0.9988, 0.423], ["Ga", 0.2776, 0.2381, 0.4282], ["Ga", 0.0085, 0.5061, 0.4254], ["Ga", 0.2997, 0.8005, 0.4335], ["Ga", 0.5037, 0.9877, 0.4099], ["Ga", 0.6843, 0.2076, 0.4245], ["Ga", 0.4875, 0.509, 0.4355], ["Ga", 0.7881, 0.7678, 0.4272], ["As", 0.1303, 0.3606, 0.3889], ["As", 0.3715, 0.1194, 0.3753], ["As", 0.1259, 0.8776, 0.3909], ["As", 0.3845, 0.6429, 0.3871], ["As", 0.6001, 0.3723, 0.387], ["As", 0.855, 0.1308, 0.3826], ["As", 0.6395, 0.8572, 0.381], ["As", 0.8798, 0.623, 0.383], ["Ga", 0.9984, 0.2477, 0.3425], ["Ga", 0.2387, 0.9923, 0.3404], ["Ga", 0.0061, 0.7527, 0.3424], ["Ga", 0.2525, 0.5025, 0.3456], ["Ga", 0.4983, 0.2512, 0.3386], ["Ga", 0.7501, 0.9983, 0.3393], ["Ga", 0.5018, 0.7471, 0.3393], ["Ga", 0.7406, 0.4927, 0.3438], ["As", 0.125, 0.125, 0.2987], ["As", 0.375, 0.375, 0.2987], ["As", 0.125, 0.625, 0.2987], ["As", 0.375, 0.875, 0.2987], ["As", 0.625, 0.125, 0.2987], ["As", 0.875, 0.375, 0.2987], ["As", 0.625, 0.625, 0.2987], ["As", 0.875, 0.875, 0.2987], ["Ga", 0.0, 0.0, 0.256], ["Ga", 0.25, 0.25, 0.256], ["Ga", 0.0, 0.5, 0.256], ["Ga", 0.25, 0.75, 0.256], ["Ga", 0.5, 0.0, 0.256], ["Ga", 0.75, 0.25, 0.256], ["Ga", 0.5, 0.5, 0.256], ["Ga", 0.75, 0.75, 0.256], ["As", 0.125, 0.375, 0.2133], ["As", 0.375, 0.125, 0.2133], ["As", 0.125, 0.875, 0.2133], ["As", 0.375, 0.625, 0.2133], ["As", 0.625, 0.375, 0.2133], ["As", 0.875, 0.125, 0.2133], ["As", 0.625, 0.875, 0.2133], ["As", 0.875, 0.625, 0.2133], ["Ga", 0.0, 0.25, 0.1707], ["Ga", 0.25, 0.0, 0.1707], ["Ga", 0.0, 0.75, 0.1707], ["Ga", 0.25, 0.5, 0.1707], ["Ga", 0.5, 0.25, 0.1707], ["Ga", 0.75, 0.0, 0.1707], ["Ga", 0.5, 0.75, 0.1707], ["Ga", 0.75, 0.5, 0.1707], ["As", 0.125, 0.125, 0.128], ["As", 0.375, 0.375, 0.128], ["As", 0.125, 0.625, 0.128], ["As", 0.375, 0.875, 0.128], ["As", 0.625, 0.125, 0.128], ["As", 0.875, 0.375, 0.128], ["As", 0.625, 0.625, 0.128], ["As", 0.875, 0.875, 0.128], ["Ga", 0.0038, 0.0003, 0.0843], ["Ga", 0.2585, 0.2436, 0.0836], ["Ga", 0.9963, 0.5029, 0.0876], ["Ga", 0.2492, 0.7497, 0.084], ["Ga", 0.4904, 0.0083, 0.0852], ["Ga", 0.756, 0.2449, 0.0849], ["Ga", 0.5066, 0.4962, 0.0858], ["Ga", 0.7425, 0.7516, 0.0863], ["As", 0.1276, 0.3841, 0.047], ["As", 0.3641, 0.1106, 0.0364], ["As", 0.1227, 0.8752, 0.0389], ["As", 0.3851, 0.6242, 0.0438], ["As", 0.6346, 0.3721, 0.0426], ["As", 0.8794, 0.1184, 0.0398], ["As", 0.6253, 0.8882, 0.0453], ["As", 0.8557, 0.6104, 0.0466], ["Ga", 0.0034, 0.2641, 0.0058], ["Ga", 0.2423, 0.9305, 0.9767], ["Ga", 0.9547, 0.7626, 0.0113], ["Ga", 0.254, 0.5017, 0.0038], ["Ga", 0.5293, 0.2181, 0.0077], ["Ga", 0.7415, 0.0028, 0.9958], ["Ga", 0.4917, 0.7765, 0.0052], ["Ga", 0.7832, 0.4604, 0.9972], ["P", 0.785, 0.5356, 0.9048], ["O", 0.2405, 0.8635, 0.5691], ["O", 0.4951, 0.1629, 0.7987], ["O", 0.7188, 0.9699, 0.9405], ["O", 0.6995, 0.7286, 0.6083], ["O", 0.3631, 0.2492, 0.6632], ["O", 0.2824, 0.9423, 0.6523], ["O", 0.2249, 0.7054, 0.6309], ["O", 0.7019, 0.7432, 0.7593], ["O", 0.6216, 0.5235, 0.4655], ["O", 0.5515, 0.016, 0.5244], ["P", 0.3119, 0.1887, 0.7022], ["P", 0.1629, 0.5356, 0.8857], ["O", 0.8916, 0.4626, 0.8933], ["O", 0.8783, 0.861, 0.7379], ["O", 0.4035, 0.2521, 0.4627], ["O", 0.4261, 0.7427, 0.674], ["O", 0.568, 0.7293, 0.9569], ["Zr", 0.9219, 0.4596, 0.6032], ["O", 0.1645, 0.5278, 0.5088], ["Zr", 0.3181, 0.9742, 0.8794], ["O", 0.0439, 0.7123, 0.6767], ["O", 0.2545, 0.0413, 0.9342], ["O", 0.6979, 0.0404, 0.8623], ["O", 0.6942, 0.4986, 0.8703], ["O", 0.0847, 0.9496, 0.6901], ["O", 0.6791, 0.6946, 0.6822], ["Zr", 0.2146, 0.2258, 0.9143], ["O", 0.3992, 0.9266, 0.45], ["O", 0.2317, 0.0998, 0.4657], ["P", 0.6211, 0.7208, 0.5684], ["O", 0.0117, 0.0963, 0.4652], ["O", 0.4246, 0.6625, 0.7404], ["O", 0.1316, 0.4298, 0.9119], ["Zr", 0.6609, 0.1406, 0.9147], ["O", 0.834, 0.8305, 0.983], ["O", 0.6897, 0.2881, 0.5386], ["O", 0.5467, 0.9177, 0.8213], ["O", 0.776, 0.0901, 0.5139], ["O", 0.3006, 0.3678, 0.9736], ["O", 0.9031, 0.3671, 0.9776], ["P", 0.1677, 0.0062, 0.6607], ["O", 0.3629, 0.3469, 0.9041], ["O", 0.5856, 0.2813, 0.6617], ["O", 0.1362, 0.8255, 0.9456], ["Zr", 0.7608, 0.554, 0.4984], ["P", 0.5761, 0.5471, 0.8507], ["O", 0.6776, 0.9599, 0.7546], ["P", 0.7824, 0.2254, 0.5116], ["O", 0.3255, 0.9792, 0.8047], ["O", 0.7751, 0.7223, 0.4814], ["O", 0.0569, 0.5727, 0.619], ["Zr", 0.9588, 0.3049, 0.9167], ["O", 0.1585, 0.9619, 0.849], ["P", 0.2328, 0.5809, 0.4736], ["O", 0.0171, 0.6533, 0.9735], ["O", 0.1277, 0.9002, 0.7767], ["Zr", 0.0555, 0.8064, 0.7291], ["O", 0.1243, 0.2681, 0.4933], ["O", 0.9344, 0.8954, 0.5379], ["Zr", 0.1728, 0.2842, 0.784], ["O", 0.3702, 0.8288, 0.9724], ["P", 0.6038, 0.9452, 0.8619], ["O", 0.7289, 0.5068, 0.9454], ["Zr", 0.0276, 0.404, 0.5208], ["O", 0.4505, 0.5112, 0.9487], ["O", 0.6142, 0.5398, 0.6384], ["Zr", 0.3543, 0.8181, 0.6115], ["O", 0.0775, 0.2294, 0.8796], ["O", 0.0445, 0.6566, 0.7622], ["O", 0.5188, 0.6259, 0.8805], ["O", 0.0348, 0.7921, 0.6069], ["O", 0.0513, 0.3729, 0.5769], ["P", 0.4945, 0.0579, 0.5645], ["O", 0.6406, 0.1319, 0.9804], ["Zr", 0.4014, 0.6837, 0.9244], ["P", 0.4105, 0.385, 0.9453], ["O", 0.8097, 0.87, 0.8105], ["O", 0.1047, 0.0389, 0.6215], ["O", 0.5745, 0.2505, 0.8811], ["Zr", 0.532, 0.5933, 0.6976], ["O", 0.388, 0.126, 0.546], ["O", 0.0777, 0.2253, 0.9578], ["Zr", 0.6373, 0.3028, 0.5987], ["O", 0.3204, 0.1548, 0.8696], ["O", 0.5123, 0.4455, 0.8329], ["O", 0.5041, 0.9998, 0.8895], ["O", 0.4927, 0.7257, 0.5813], ["P", 0.1183, 0.1331, 0.4904], ["O", 0.4577, 0.9597, 0.5927], ["P", 0.4672, 0.3406, 0.6552], ["O", 0.9044, 0.2657, 0.5233], ["Zr", 0.7206, 0.7953, 0.9353], ["O", 0.1463, 0.591, 0.4374], ["O", 0.2887, 0.3432, 0.8181], ["O", 0.1486, 0.1114, 0.7919], ["O", 0.3467, 0.8058, 0.8894], ["O", 0.8341, 0.5854, 0.6407], ["O", 0.5791, 0.1364, 0.5886], ["O", 0.5817, 0.0918, 0.4452], ["P", 0.6962, 0.6189, 0.7769], ["O", 0.6164, 0.6321, 0.8155], ["P", 0.7748, 0.8719, 0.768], ["O", 0.6519, 0.6057, 0.5472], ["O", 0.3407, 0.5015, 0.4643], ["O", 0.6361, 0.5398, 0.7462], ["O", 0.1073, 0.5311, 0.844], ["P", 0.1885, 0.9858, 0.8046], ["O", 0.812, 0.5676, 0.7914], ["O", 0.5037, 0.296, 0.9582], ["O", 0.9215, 0.4858, 0.4719], ["O", 0.8791, 0.5066, 0.5476], ["O", 0.0349, 0.3899, 0.7771], ["O", 0.2015, 0.1276, 0.6829], ["P", 0.1189, 0.6939, 0.9476], ["O", 0.6667, 0.8269, 0.5452], ["O", 0.2404, 0.7715, 0.7185], ["O", 0.4427, 0.4424, 0.6843], ["Zr", 0.5004, 0.0097, 0.7709], ["O", 0.7944, 0.3408, 0.6154], ["O", 0.0925, 0.6485, 0.904], ["O", 0.8182, 0.2115, 0.9137], ["P", 0.372, 0.7705, 0.7176], ["P", 0.0896, 0.6948, 0.6338], ["O", 0.4001, 0.1109, 0.7217], ["O", 0.4637, 0.3706, 0.6105], ["O", 0.4294, 0.8813, 0.7339], ["Zr", 0.7928, 0.9097, 0.5097], ["Zr", 0.4247, 0.0928, 0.4848], ["O", 0.274, 0.7104, 0.4803], ["Zr", 0.4438, 0.2692, 0.8428], ["O", 0.1192, 0.0695, 0.5305], ["O", 0.6463, 0.8302, 0.8808], ["Zr", 0.9911, 0.5421, 0.7979], ["O", 0.2333, 0.6286, 0.962], ["O", 0.8119, 0.6662, 0.9023], ["O", 0.8557, 0.9063, 0.4492], ["Zr", 0.0845, 0.9317, 0.5717], ["P", 0.7117, 0.633, 0.643], ["O", 0.2587, 0.2823, 0.7295], ["O", 0.7566, 0.2699, 0.4688], ["O", 0.2903, 0.57, 0.8862]]}, "definitions": "The barrier for holes is the channel's valence edge less the insulator's, and that for electrons is the insulator's conduction edge less the channel's. By our own rule, the glass's valence edge passes over one filled level for every 20 anions, which in oxides usually puts it 0.2 to 0.7 eV under the highest, and with nitrogen can put it further. Its conduction edge passes over up to as many empty levels that are spread over fewer than ten atoms.", "run_times": ["r²SCAN and HSE06 on the channel's crystal in our DFT code (8 atoms): 46 s on 16 vCPUs (Intel Xeon).", "melt, quench and vibrations of the glass with PET-MAD, 6 runs (104 atoms): 822 to 900 s each on 4 vCPUs (Intel Xeon).", "r²SCAN relaxation of the glass in our DFT code, 6 runs (104 atoms): 122 to 902 s each on 16 vCPUs (AMD EPYC, Intel Xeon).", "levels of the glass in our DFT code, once with HSE06 and twice with dielectric-dependent PBE0, 6 runs (104 atoms): 188 to 591 s each on 16 vCPUs (AMD EPYC, Intel Xeon).", "melt and quench of the insulator on the channel with PET-MAD, 10 runs (230 atoms): 764 to 1,260 s each on 16 vCPUs (AMD EPYC).", "r²SCAN relaxation of the stack in our DFT code, 10 runs (230 atoms): 311 to 726 s each on 16 vCPUs (AMD EPYC, Intel Xeon)."]}